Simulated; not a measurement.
{"formula": "Li5FeO4", "space_group": "Pbca", "property": "orbital make-up of the electronic states", "method": {"name": "r²SCAN+U (U = 2.5 eV on Fe), with Löwdin's projections of the states", "program": "our DFT code", "known_error": "In our tests on eleven compounds of Cr to Ni, VASP's U, which acts on other orbitals than our DFT code's, gave the d states 1 to 9 points more of the valence edge, in one made the lowest empty state another band's, and moved the d states' centre up by up to 0.4 eV and the anion's p down by up to 0.6 in the five where those were compared, while another choice of orbitals often changes a share by 10 to 60% of itself."}, "notes": ["Our DFT code projects the states on free atoms' orbitals, made orthogonal by Löwdin's method, and our own script averages over energy, so counts and shares are approximate.", "A shell's centre is the mean energy of the middle 80% of its filled states, over all its element's atoms, and its marks are the means around their 10% and 90% points. Its count includes its share of the bonds, so a formally empty shell has one too.", "What a shell has below the lowest energy that is counted, as in the 2s bands of N, O and F, is left out, so its count can be short.", "Energies are from the valence-band top, and states are counted down to −12 eV. A shell may have gaps between its marks, so its centre is a mean and needn't be a level. Weight in a distant band can pull a mark far out, and the centre too.", "The U lowers the filled states of the shell that it acts on and raises the empty ones, so these figures depend on its size.", "The shares of the highest filled and the lowest empty state are means over any states that are degenerate with them. Those within 0.3 eV can differ, since a flatter band nearby can outweigh that state.", "The rest of the states lies in shells that aren't named, such as most elements' outer s, or in no orbital, as between the atoms. Most metals' empty p shells aren't projected on, so their neighbours' counts and shares take in part of that weight.", "The remaining notes are on the crystal's structure and ground state.", "In our tests on oxides, the gap in r²SCAN with a U missed measured ones by 0.5 eV on average, and was about as often too wide as too narrow.", "r²SCAN+U can choose the wrong magnetic order, or give one to a crystal that really has none."], "structure": {"cell": {"a": 9.114, "b": 9.153, "c": 9.146}, "sites": [["Li", "8c", 0.1034, 0.1559, 0.1176], ["Li", "8c", 0.1079, 0.647, 0.872], ["Li", "8c", 0.1239, 0.1205, 0.8537], ["Li", "8c", 0.1424, 0.6075, 0.6104], ["Li", "8c", 0.1621, 0.1187, 0.3899], ["Fe", "8c", 0.1184, 0.6151, 0.146], ["O", "8c", 0.0009, 0.743, 0.0318], ["O", "8c", 0.0178, 0.0034, 0.2484], ["O", "8c", 0.242, 0.7463, 0.2477], ["O", "8c", 0.2466, 0.5335, 0.0047]], "relaxed_in": "r²SCAN+U (U = 2.5 eV on Fe)", "starting_structure": "a measured one from the Crystallography Open Database"}, "values": {"filled_shells": {"Fe 3d": {"electrons_per_atom": 5.8, "centre_eV": -4.81, "lower_mark_eV": -5.8, "upper_mark_eV": -1.0}, "O 2p": {"electrons_per_atom": 5.4, "centre_eV": -1.95, "lower_mark_eV": -3.7, "upper_mark_eV": -0.6}}, "shares_within_0.3_eV_of_the_valence_band_top_percent": {"O 2p": 79, "Fe 3d": 17, "the rest": 3}, "shares_within_0.3_eV_of_the_conduction_band_bottom_percent": {"Fe 3d": 81, "O 2p": 14, "the rest": 4}, "shares_of_the_highest_filled_state_percent": {"O 2p": 81, "Fe 3d": 16, "the rest": 3}, "shares_of_the_lowest_empty_state_percent": {"Fe 3d": 84, "O 2p": 12, "the rest": 3}}, "ground_state": {"method": "r²SCAN+U", "program": "our DFT code", "energy_above_hull_meV_per_atom": 0, "magnetic_order": "antiferromagnetic"}, "run_times": {"this_property": ["Our DFT code, r²SCAN+U single point with density of states (80 atoms, 3×3×3 k-mesh, 6×6×6 k-mesh for the density of states, spin-polarised): 11 min on 16 vCPUs (AMD EPYC)."]}}